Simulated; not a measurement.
{"formula": "CaCrF5", "space_group": "C2/c", "property": "band gap", "method": {"name": "HSE06, without phonons or spin–orbit coupling", "program": "dft", "known_error": "In our tests on 44 magnetic insulators of 3d metals, HSE06 missed the measured gap, mostly an edge of absorption, by 0.7 eV on average, and was usually too wide."}, "notes": ["Excitations within a partly filled d shell can absorb light far below this gap.", "Coordinates of k are in the reciprocal axes of the conventional cell.", "The remaining notes are on the crystal's structure and ground state.", "r²SCAN+U can choose the wrong magnetic order, or give one to a crystal that really has none."], "caution": "The crystal's structure or ground state is in some doubt; see the notes after the results.", "structure": {"cell": {"a": 8.965, "b": 6.46, "c": 7.534, "beta": 114.89}, "sites": [["Ca", "4e", 0, 0.4554, 0.25], ["Cr", "4a", 0, 0, 0], ["F", "4e", 0, 0.0755, 0.25], ["F", "8f", 0.0121, 0.2932, 0.9711], ["F", "8f", 0.23, 0.0216, 0.6185]], "relaxed_in": "r²SCAN+U (U = 1 eV on Cr)", "starting_structure": "a calculated one from the Open Quantum Materials Database"}, "values": {"band_gap_eV": 5.18, "gap_type": "direct", "valence_top_at": "zone-boundary point k = (1, 0, 0)", "conduction_bottom_at": "zone-boundary point k = (1, 0, 0)", "least_direct_gap_eV": 5.18, "sizes_of_the_largest_moments_within_atomic_spheres_μB": {"Cr": 2.4}}, "ground_state": {"method": "r²SCAN+U", "program": "dft", "energy_above_hull_meV_per_atom": 7, "band_gap_eV": 3.37, "magnetic_order": "antiferromagnetic"}, "notes_on_the_results": {"notes": ["The remaining notes are on the crystal's structure and ground state.", "The crystal's relaxation moved far from the starting structure."]}, "run_times": {"this_property": ["HSE06 single point with band energies (14 atoms, 32 k-points, bands at 3 k-points, spin-polarised): 49 s on 16 vCPUs (Intel Xeon)."]}}